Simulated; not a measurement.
{"formula": "GdCuGa3", "space_group": "I4mm", "property": "altermagnetism and spin splitting", "method": {"name": "r²SCAN", "program": "dft", "known_error": "Its classing of a given order agreed with a second analysis for all 137 antiferromagnets in our tests, so it is as sure as the calculated order and structure."}, "notes": ["The remaining notes are on the crystal's structure and ground state.", "r²SCAN can choose the wrong magnetic order in a metal."], "caution": "The crystal's structure or ground state is in some doubt; see the notes after the results.", "structure": {"cell": {"a": 4.109, "c": 10.532}, "sites": [["Gd", "2a", 0, 0, 0], ["Cu", "2a", 0, 0, 0.3712], ["Ga", "2a", 0, 0, 0.5936], ["Ga", "4b", 0, 0.5, 0.2491]], "relaxed_in": "r²SCAN", "starting_structure": "a calculated one from the Open Quantum Materials Database"}, "values": {"is_altermagnet": false, "largest_spin_moment_within_a_sphere_μB": 7.1}, "ground_state": {"method": "r²SCAN", "program": "dft", "energy_above_hull_meV_per_atom": 0, "magnetic_order": "antiferromagnetic", "kind_of_order_is_decided_in_this_method": false}, "notes_on_the_results": {"notes": ["In the calculated order, spins are parallel out to 5.81 Å, and opposed in all of the Gd–Gd pairs at 6.01 Å and in none at 8.22 Å. The real crystal's pattern can be another.", "It isn't an altermagnet, since a translation takes one spin's atoms to the other's, which makes the two spins' bands the same at every k-point. None of the orders that were searched is one.", "The remaining notes are on the crystal's structure and ground state.", "Learned potentials relaxed some other structures of this formula and put them higher, and DFT didn't calculate them, so one may still be lower.", "The magnetic order is undecided, since the lowest states are too close to rank with confidence."]}}